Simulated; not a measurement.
{"formula": "C6H16Cu2F4N2O6P2", "space_group": "P2_1/c", "property": "magnetic ground state among collinear orders", "method": {"name": "r²SCAN+rVV10", "program": "dft", "known_error": "On insulators without a U in our tests, it told rightly whether a magnet has a net moment or is an antiferromagnet in 124 of 135, missed measured ordered moments by 0.4 μB on average, and gave an order to 9 of 22 that really have none. Its competing phases and elements may have used any of our builds. Put on one zero, their energies agreed within 0.13 meV per atom in nine of ten, but about one magnetic run in fifty ended in another state."}, "notes": ["The moments are spins alone, and a site's is that within a sphere whose radius is about 0.4 of its atom's shortest bond.", "A label such as O1 counts that element's sites, in the structure's order.", "r²SCAN binds monovalent Cu in oxides too weakly against divalent Cu and the metal, by about 0.1 eV for each Cu atom in our test against measurement. So it makes Cu₂O unstable against CuO and Cu, though the real one is stable.", "Without a U, the gap in r²SCAN+rVV10 of a compound with moments on an open d shell can be several times too narrow."], "caution": "Some of these results are doubtful; see the notes after them.", "values": {"magnetic_order": "ferromagnetic", "kind_of_order_is_decided_in_this_method": false, "net_moment_μB_per_formula_unit": 1.0, "magnetisation_T": 0.067, "site_moments_μB": {"Cu": 0.73, "O1": 0.05, "O2": 0.05, "O3": 0.06, "F1": 0.06}, "list_of_orders": [{"order": "spins opposed in none of the Cu–Cu pairs at 3.31 Å, none at 4.94 Å, none at 7.23 Å and all at 9.97 Å", "energy_meV_per_magnetic_atom": 0.0}, {"order": "parallel spins", "energy_meV_per_magnetic_atom": 0}, {"order": "spins opposed in half of the Cu–Cu pairs at 3.31 Å, none at 4.94 Å, none at 7.23 Å and none at 9.97 Å", "energy_meV_per_magnetic_atom": 0.9}, {"order": "spins opposed in none of the Cu–Cu pairs at 3.31 Å, all at 4.94 Å, all at 7.23 Å and all at 9.97 Å", "energy_meV_per_magnetic_atom": 1.0}, {"order": "spins opposed in all of the Cu–Cu pairs at 3.31 Å, all at 4.94 Å, all at 7.23 Å and all at 9.97 Å", "energy_meV_per_magnetic_atom": 1.1}]}, "structure": {"cell": {"a": 10.917, "b": 10.616, "c": 6.075, "beta": 101.16}, "sites": [["N", "4e", 0.236, 0.0299, 0.4062], ["H", "4e", 0.1813, 0.5353, 0.8053], ["H", "4e", 0.1953, 0.0473, 0.5428], ["H", "4e", 0.2308, 0.113, 0.313], ["H", "4e", 0.3605, 0.5982, 0.0864], ["H", "4e", 0.3729, 0.6217, 0.687], ["H", "4e", 0.3931, 0.1092, 0.7721], ["H", "4e", 0.4223, 0.0357, 0.1773], ["H", "4e", 0.4359, 0.1749, 0.5326], ["Cu", "4e", 0.0738, 0.1883, 0.8249], ["C", "4e", 0.366, 0.5137, 0.9851], ["C", "4e", 0.426, 0.5471, 0.7867], ["C", "4e", 0.439, 0.088, 0.6317], ["P", "4e", 0.1036, 0.6011, 0.3592], ["O", "4e", 0.0038, 0.6466, 0.1679], ["O", "4e", 0.0717, 0.6123, 0.5908], ["O", "4e", 0.1577, 0.0267, 0.8194], ["F", "4e", 0.1914, 0.2424, 0.1638], ["F", "4e", 0.2191, 0.6922, 0.3661]], "relaxed_in": "r²SCAN+rVV10", "starting_structure": "a measured one from the Crystallography Open Database"}, "ground_state": {"method": "r²SCAN+rVV10", "program": "dft", "energy_above_hull_meV_per_atom": 73}, "notes_on_the_results": {"notes": ["The formula unit of a net moment is C3H8CuF2NO3P.", "By their coarse meshes of k-points, the list's energies can be several meV off.", "The magnetic order is undecided, since the lowest states are too close to rank with confidence. One of them has opposed spins and no net moment, and the values are for another.", "This is the lowest state found from 16 collinear starts. The list's distances and energies, per Cu, are from rougher runs with fewer k-points, on the structure relaxed from parallel spins. With the full k-points, and relaxed only where that promised a gain, the best other state lies within 0.1 meV per Cu of it. In the rougher runs, an opposed order at +1.0 meV per Cu has a gap in r²SCAN+rVV10 that is 0.09 eV wider than parallel spins'. The list leaves out further states, from +1.0 up."]}}